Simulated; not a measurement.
{"formula": "CaHgPb", "space_group": "P6_3/mmc", "property": "relaxed structure and formation energy", "method": {"name": "r²SCAN", "program": "our DFT code", "known_error": "On alloys and other crystals with few anions or none in our tests, it missed measured formation enthalpies by 0.05 eV per atom and volumes by 1.5% on average. Its competing phases and elements may have used one too. Put on one zero, their energies agreed within 0.13 meV per atom in nine of ten, but about one magnetic run in fifty ended in another state."}, "notes": ["A learned potential took the relaxation's first steps, and DFT finished it. No distortion of lower symmetry was looked for, except any that an order of spins or orbitals brings, so the crystal may be unstable against one.", "The values with spin–orbit coupling rest on a further run, with no atom moved. All the others leave it out. In our tests on six compounds, our DFT code and VASP differed by 0.01 eV per atom on average in the coupling's effect on the formation energy.", "The hull is built from a list of measured and predicted phases of these elements, in the same method. Most of those were relaxed by a learned potential and then loosely by DFT, which in a few left the potential's cell as it was.", "Without spin–orbit coupling, which lowers free atoms of Tl, Pb, Bi and Po, the cohesive energy is too high.", "The states at the Fermi level are averaged over about 0.1 eV.", "A real form can lie above another if it is made at high pressure or temperature. DFT can also misrank two forms, as r²SCAN puts rutile above anatase, and hcp Co above bcc."], "structure": {"cell": {"a": 4.974, "c": 7.978}, "sites": [["Ca", "2a", 0, 0, 0], ["Hg", "2c", "1/3", "2/3", 0.25], ["Pb", "2d", "1/3", "2/3", 0.75]], "relaxed_in": "r²SCAN", "before_relaxation": {"source": "a calculated one from the Materials Project", "space_group": "P6_3/mmc", "cell": {"a": 5.152, "c": 7.559}, "sites": [["Ca", "2a", 0, 0, 0], ["Hg", "2c", "1/3", "2/3", 0.25], ["Pb", "2d", "1/3", "2/3", 0.75]]}}, "values": {"formation_energy_eV_per_atom": -0.428, "energy_above_hull_meV_per_atom": 96, "cohesive_energy_eV_per_atom": 2.22, "band_gap_eV": 0.0, "states_at_fermi_level_per_eV_per_atom": 0.31, "unenhanced_sommerfeld_coefficient_mJ_per_K2_per_mol_of_atoms": 0.72, "density_g_per_cm3": 8.7, "volume_Å3_per_atom": 28.49, "magnetic_order": "none", "formation_energy_with_spin_orbit_eV_per_atom": -0.472, "band_gap_with_spin_orbit_eV": 0.0, "states_at_fermi_level_with_spin_orbit_per_eV_per_atom": 0.3, "dimensions_of_bonding": 3, "is_polar": false, "nearest_neighbours_Å": {"Hg–Pb": 2.87, "Ca–Pb": 3.5}, "neighbours": {"Ca": "6 Pb at 3.50 Å, 6 Hg at 3.50 Å and 2 Ca at 3.99 Å", "Hg": "3 Pb at 2.87 Å and 6 Ca at 3.50 Å", "Pb": "3 Hg at 2.87 Å and 6 Ca at 3.50 Å"}, "lowest_mixture_of_other_formulas": [{"formula": "CaHg3", "space_group": "P6_3/mmc", "share_of_atoms": 0.333, "formation_energy_eV_per_atom": -0.435, "structure_is_from": "the Materials Project"}, {"formula": "CaPb3", "space_group": "Pm-3m", "share_of_atoms": 0.333, "formation_energy_eV_per_atom": -0.404, "structure_is_from": "the Materials Project"}, {"formula": "Ca2HgPb", "space_group": "Fm-3m", "share_of_atoms": 0.333, "formation_energy_eV_per_atom": -0.706, "structure_is_from": "the Materials Project"}], "energy_above_that_mixture_meV_per_atom": 88}, "measured": ["Measured: volume 25.62 Å³/atom (diffraction)."], "notes_on_the_results": {"notes": ["The formation energy is relative to fcc Ca, solid Hg and fcc Pb.", "The crystal lies 96 meV per atom above another structure of this formula, one built by analogy with a form of CaHgSn, in space group P6_3mc. That structure has a formation energy of −0.523 eV per atom and 27.9 Å³ per atom, and is listed with 6 atoms in its primitive cell. On its own mesh of k-points, that structure's gap is zero in r²SCAN.", "The relaxed crystal is itself among the listed phases, one from the Materials Project, and the Materials Project or the COD lists a sample in its space group.", "No lower state came from starting with parallel spins."]}, "run_times": {"relaxation_and_ground_state": ["Our DFT code, r²SCAN single point, 5 runs (6 atoms): from 5 s (245 k-points, light settings) to 8 s (700 k-points) on 4 vCPUs (AMD EPYC), summing to 35 s.", "Our DFT code, r²SCAN relaxation (6 atoms, 320 k-points, 5 steps): 16 s on 4 vCPUs (AMD EPYC).", "Our DFT code, r²SCAN relaxation (6 atoms, 700 k-points, 6 steps): 10 s on 16 vCPUs (AMD EPYC).", "Our DFT code, r²SCAN single point with band energies (6 atoms, 320 k-points, bands at 129 k-points): 21 s on 4 vCPUs (AMD EPYC).", "Our DFT code, r²SCAN single point with density of states (6 atoms, 144 k-points, 1,152-point k-mesh for the density of states): 13 s on 4 vCPUs (AMD EPYC).", "Our DFT code, r²SCAN+SOC single point with density of states (6 atoms, 144 k-points, 1,152-point k-mesh for the density of states): 16 s on 16 vCPUs (AMD EPYC).", "Together these used 13 vCPU-minutes."]}}